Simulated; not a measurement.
{"formula": "Sc2AsS", "space_group": "R-3m", "property": "optical response and colour of a metal", "method": {"name": "r²SCAN", "program": "dft", "known_error": "In our tests on 21 metals, its reflectance near 633 nm missed the measured one by 4 percentage points in the median, but by 19 to 28 in copper, TiN and AuAl₂, and in an earlier test by 38 in VN."}, "notes": ["The spectrum is that of independent particles, without local fields or spin–orbit coupling. The free electrons' damping isn't calculated, but taken as 0.1 eV. The transitions between bands are smeared by 0.1 eV, and their lifetimes, which would smooth peaks and dips, are left out.", "A reflectance is a flat surface's at normal incidence, and the colour is that of its mirror reflection in daylight. They and ε are means over polarisations. The film is free-standing and has that mean ε, and the sunlight is AM1.5G. The sphere is far smaller than the wavelength, and a value for a range is a mean over photon energy.", "The lowest plasmon is taken as the first energy at which ε₁ rises through zero with an ε₂ under 2, or under 5 if that zero is sharp. The strongest peak of energy loss can lie far higher. Over 8 eV ε₁ often grazes zero, so the plasmon can be many eV wide, and another zero could have counted. Its energy hasn't been tested against measurement."], "values": {"unscreened_plasma_energy_of_free_electrons_eV": 4.93, "least_unscreened_plasma_energy_over_polarisations_eV": 4.85, "polarisation_of_plasmon_and_onset": "none, as they are those of the mean ε", "lowest_plasmon_eV": 18.64, "interband_onset_eV": null, "reflectance_percent": {"450 nm": 30, "550 nm": 28, "633 nm": 25, "650 nm": 24}, "permittivity_at_633_nm": {"ε1": 5.3, "ε2": 5.3}, "interband_ε2": {"0.5 eV": 3.0, "0.75 eV": 1.0, "1 eV": 0.68, "1.25 eV": 0.94, "1.5 eV": 2.3, "2 eV": 5.1, "3 eV": 7.8, "5 eV": 7.6}, "colour_CIELAB": {"L*": 60, "a*": -3, "b*": -4, "C*": 5}, "sunlight_absorbed_by_an_opaque_piece_percent": 55, "daylight_through_a_10_nm_film_percent": 53, "width_of_hyperbolic_range_eV": 0.0, "absorption_of_a_small_sphere_in_water_um2_per_um3": {"400 to 700 nm": 13, "700 to 1350 nm": 19}, "mean_interband_ε2_from_800_to_2500_nm": 1.3}, "structure": {"cell": {"a": 3.784, "c": 18.509}, "sites": [["Sc", "6c", 0, 0, 0.2496], ["As", "3a", 0, 0, 0], ["S", "3b", 0, 0, 0.5]], "relaxed_in": "r²SCAN", "starting_structure": "a calculated one from the Alexandria database"}, "ground_state": {"method": "r²SCAN", "program": "dft", "energy_above_hull_meV_per_atom": 6, "magnetic_order": "none"}, "notes_on_the_results": {"notes": ["The free electrons' plasma energy is 4.93 eV (4.8 across c and 5.1 along c). The mean ε₁ first rises through zero at 1.47 eV, but with an ε₂ of 2.9 that is too damped to count as a plasmon. With such a loss a zero counts only if its width is under a fifth of its energy, and this one's width is 0.36 eV. The lowest zero that is sharp, or has little loss, is the plasmon at 18.64 eV. By axis, the lowest plasmons are: none under 8 eV (a zero at 1.47 eV is too damped) across c and 1.47 eV along c.", "Up to 8 eV, the mean ε₂ of the transitions between bands has a local peak of 8.5 at 3.4 eV. It is already over 1 at 0.3 eV, the lowest energy that is looked at, so no onset is given. But it falls under 1 higher up. Counting only energies below 5 eV, it stays there longest from 0.76 eV, and that stretch ends at 1.26 eV. A clear window, in which it stays under 1 just above the plasmon, is looked for only where the plasmon lies under 5 eV.", "Between 0.5 and 5 eV, a small sphere of it in water absorbs with its most prominent peak at 1.30 eV, where its cross-section for each volume is 59 μm² per μm³ and ε is −4.0 + 2.0i for the polarisation that absorbs most. The sphere's plasmon needs ε₁ near −3.5 and a small ε₂.", "From 6.57 eV to 7.10 eV, ε₁ is negative for one polarisation and positive for another, and that is the widest of several such stretches. But to count as hyperbolic it has to be larger in size than ε₂ in both, and no such range is 0.05 eV wide. Within that stretch it comes nearest at 7.00 eV, where ε is −0.35 + 6.5i across c and 0.34 + 6.3i along c."]}, "run_times": {"this_property": ["r²SCAN single point with independent-particle optics (4 atoms, 864 k-points, 33 empty bands): 28 min on 4 vCPUs (AMD EPYC)."]}}